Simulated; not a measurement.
{"formula": "NaUVO6", "space_group": "P2_1/c", "property": "elastic stiffness", "method": {"name": "r²SCAN, from the stresses under strains of about 1% with the atoms relaxed, at 0 K", "program": "dft", "known_error": "In our tests of r²SCAN on semiconductors and insulators without moments, the bulk modulus was typically 6% from the measured one (167 crystals), and the shear modulus 4%, mostly too high (57)."}, "notes": ["The constants are the independent ones, in Voigt's notation, with x along a and y in the plane of a and b.", "The first three moduli are a polycrystal's, as Hill's means of Reuss's and Voigt's bounds, and they give the sound speeds and the Debye temperature. The hydrostatic bulk modulus is a single crystal's, in the limit of zero pressure. The minimum conductivity is Cahill's estimate of what vibrations alone would carry in the same solid fully disordered, at high temperature, and isn't the crystal's.", "An elastically stable crystal can still have unstable vibrations.", "The values leave out spin–orbit coupling.", "The remaining notes are on the crystal's structure and ground state.", "Where empty 5f levels set the gap, that in r²SCAN can be far narrower than a hybrid functional's, and we haven't tested it against measurement.", "With spin–orbit coupling a gap in r²SCAN is usually too narrow, so it needn't be nearer the real one than the gap without."], "caution": "Some of these results are doubtful; see the notes after them.", "structure": {"cell": {"a": 6.072, "b": 8.306, "c": 10.412, "beta": 98.09}, "sites": [["Na", "4e", 0.0246, 0.2068, 0.3144], ["U", "4e", 0.4878, 0.0197, 0.1835], ["V", "4e", 0.3679, 0.6492, 0.9581], ["O", "4e", 0.1172, 0.6403, 0.988], ["O", "4e", 0.2025, 0.0829, 0.149], ["O", "4e", 0.2254, 0.0446, 0.7761], ["O", "4e", 0.37, 0.7107, 0.7888], ["O", "4e", 0.4408, 0.0629, 0.3978], ["O", "4e", 0.4582, 0.6531, 0.5083]], "relaxed_in": "r²SCAN", "starting_structure": "a calculated one from the Materials Project"}, "values": {"bulk_modulus_GPa": 35.8, "shear_modulus_GPa": 21.4, "young_modulus_GPa": 53.4, "poisson_ratio": 0.25, "elastically_stable": true, "elastic_constants_GPa": {"C11": 43.8, "C12": 23.2, "C13": 14.2, "C22": 141, "C23": 57.9, "C33": 131, "C44": 42.6, "C55": 14.0, "C66": 15.7, "C15": -16.2, "C25": -12.0, "C35": -23.0, "C46": -5.4}, "density_g_per_cm3": 5.21, "hydrostatic_bulk_modulus_GPa": 15.3, "bulk_modulus_bounds_GPa": [15.3, 56.3], "shear_modulus_bounds_GPa": [13.5, 29.2], "universal_anisotropy_index": 8.5, "bulk_over_shear_modulus": 1.68, "young_moduli_along_x_y_z_GPa": [21.6, 106, 73.0], "linear_compressibilities_along_x_y_z_per_TPa": [49.0, -0.98, 17.6], "longitudinal_sound_speed_km_per_s": 3.51, "transverse_sound_speed_km_per_s": 2.02, "mean_sound_speed_km_per_s": 2.25, "debye_temperature_K": 275, "minimum_lattice_thermal_conductivity_W_per_m_K": 0.71}, "ground_state": {"method": "r²SCAN", "program": "dft", "energy_above_hull_meV_per_atom": 0, "magnetic_order": "none"}, "notes_on_the_results": {"notes": ["The crystal is so anisotropic that its polycrystal's moduli are only a rough guide.", "The remaining notes are on the crystal's structure and ground state.", "The ground state's band edges weren't searched for again with spin–orbit coupling, so its gap with that may be too wide."]}, "run_times": {"this_property": ["r²SCAN relaxation in a fixed cell for the elastic constants, 9 runs (36 atoms, 40 k-points): from 28 s (4 steps) to 62 s (6 steps) on 16 vCPUs, summing to 7.1 min."]}}